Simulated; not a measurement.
{"formula": "Ti5Sb3P", "space_group": "P6_3/mcm", "property": "relaxed structure and formation energy", "method": {"name": "r²SCAN", "program": "dft", "known_error": "On compounds other than oxides and halides in our tests, it missed measured formation enthalpies by 0.06 eV per atom and volumes by 1.6% on average. Its competing phases and elements may have used any of our builds. Put on one zero, their energies agreed within 0.13 meV per atom in nine of ten, but about one magnetic run in fifty ended in another state."}, "notes": ["A learned potential took the relaxation's first steps, and DFT finished it. No distortion of lower symmetry was looked for, except any that an order of spins or orbitals brings, so the crystal may be unstable against one.", "The values with spin–orbit coupling rest on a further run, with no atom moved. All the others leave it out.", "The hull is built from a list of measured and predicted phases of these elements, in the same method. Most of those were relaxed by a learned potential and then loosely by DFT, which in a few left the potential's cell as it was.", "In our tests the cohesive energies of 22 transition metals missed by 0.4 eV per atom on average, and a compound carries its elements' errors in proportion.", "The states at the Fermi level are averaged over about 0.1 eV.", "A label such as Ti1 counts that element's sites, in the structure's order.", "Our list of phases has no other structure of this formula, so none was compared."], "structure": {"cell": {"a": 8.108, "c": 5.571}, "sites": [["Ti", "4d", "1/3", "2/3", 0], ["Ti", "6g", 0.2521, 0, 0.25], ["Sb", "6g", 0.6008, 0, 0.25], ["P", "2b", 0, 0, 0]], "relaxed_in": "r²SCAN", "before_relaxation": {"source": "a guess, made by putting other elements into another crystal's structure, and relaxing or resizing it with learned potentials", "space_group": "P6_3/mcm", "cell": {"a": 8.121, "c": 5.591}, "sites": [["Ti", "4d", "1/3", "2/3", 0], ["Ti", "6g", 0.248, 0, 0.25], ["Sb", "6g", 0.6007, 0, 0.25], ["P", "2b", 0, 0, 0]]}}, "values": {"formation_energy_eV_per_atom": -0.745, "energy_above_hull_meV_per_atom": 50, "cohesive_energy_eV_per_atom": 4.57, "band_gap_eV": 0.0, "states_at_fermi_level_per_eV_per_atom": 0.7, "unenhanced_sommerfeld_coefficient_mJ_per_K2_per_mol_of_atoms": 1.66, "density_g_per_cm3": 6.66, "volume_Å3_per_atom": 17.62, "magnetic_order": "none", "formation_energy_with_spin_orbit_eV_per_atom": -0.743, "band_gap_with_spin_orbit_eV": 0.0, "states_at_fermi_level_with_spin_orbit_per_eV_per_atom": 0.7, "dimensions_of_bonding": 3, "is_polar": false, "nearest_neighbours_Å": {"Ti–P": 2.47, "Ti–Ti": 2.79, "Ti–Sb": 2.83}, "neighbours": {"Ti1": "8 Ti (2 at 2.79 and 6 at 3.39 Å) and 6 Sb at 2.84 Å", "Ti2": "2 P at 2.47 Å (69° apart), 5 Sb (3 at 2.83 and 2 at 3.03 Å) and 10 Ti (4 at 3.39, 4 at 3.45 and 2 at 3.54 Å)", "Sb": "9 Ti (3 at 2.83, 4 at 2.84 and 2 at 3.03 Å) and 2 Sb at 3.23 Å", "P": "6 Ti at 2.47 Å and 2 P at 2.79 Å"}, "lowest_mixture_of_other_formulas": [{"formula": "Ti10Sb6P", "space_group": "P-31m", "share_of_atoms": 0.63, "formation_energy_eV_per_atom": -0.717, "structure_is_by_analogy": true}, {"formula": "Ti2SbP", "space_group": "P6_3/mmc", "share_of_atoms": 0.296, "formation_energy_eV_per_atom": -1.015, "structure_is_from": "the Materials Project"}, {"formula": "TiSb", "space_group": "P6_3/mmc", "share_of_atoms": 0.074, "formation_energy_eV_per_atom": -0.567, "structure_is_from": "the Materials Project"}], "energy_above_that_mixture_meV_per_atom": 50}, "notes_on_the_results": {"notes": ["The formation energy is relative to ω-Ti (lower in r²SCAN than its usual form), rhombohedral Sb and black P (measured enthalpies usually start from red P or else from white P, which lies higher).", "The relaxed crystal is itself among the listed phases, one built by analogy with a form of Zr₅Sb₃P.", "No lower state came from starting with parallel or opposed spins."]}, "run_times": {"relaxation_and_ground_state": ["The learned potential PET-MAD, first guess at the structure, which DFT may not use (18 atoms): 11 s on 4 vCPUs (Intel Xeon).", "r²SCAN single point, 5 runs (18 atoms): from 20 s (175 k-points, light settings) to 41 s (324 k-points) on 4 vCPUs (Intel Xeon), summing to 2.5 min.", "r²SCAN single point, 8 runs (spin-polarised, light settings): from 5 s (18 atoms, 175 k-points) to 44 s (36 atoms, 126 k-points) on 16 vCPUs, summing to 2.5 min.", "r²SCAN relaxation (18 atoms, 175 k-points, 6 steps): 11 s on 16 vCPUs (AMD EPYC).", "r²SCAN single point with band energies (18 atoms, 175 k-points, bands at 78 k-points): 10 s on 16 vCPUs (AMD EPYC).", "r²SCAN single point with density of states (18 atoms, 96 k-points, 768-point k-mesh for the density of states): 9 s on 16 vCPUs (AMD EPYC).", "r²SCAN+SOC single point with density of states (18 atoms, 96 k-points, 768-point k-mesh for the density of states): 34 s on 16 vCPUs (AMD EPYC).", "Together these used 67 vCPU-minutes."]}}